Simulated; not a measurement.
{"formula": "Nb4InSnC2", "space_group": "P-6m2", "property": "electric field gradients and quadrupole couplings", "method": {"name": "r²SCAN", "program": "dft", "known_error": "In our tests on 74 crystals, 83 quadrupole couplings of various elements lay typically 10% from the measured ones, and within 25% four times in five, though small ones can be far off."}, "notes": ["The gradients are for atoms at rest. Vzz is the tensor's principal value of largest size. A coupling is the size of eQVzz/h, for the isotope's tabulated quadrupole moment Q (Stone, IAEA, INDC(NDS)-0833, 2021). A site's number counts its element's sites in the structure's order.", "Spin–orbit coupling is left out, which can move the gradients at and beside In and Sn. In our tests it moved some heavy elements' by next to nothing, and Bi's in Bi₂Se₃ by over half.", "At Nb1, Nb2, Sn and C, a coarser mesh of k-points may change the gradient by up to a quarter, or by 0.04 × 10²¹ V/m² where it is small."], "structure": {"cell": {"a": 3.218, "c": 14.137}, "sites": [["Nb", "2g", 0, 0, 0.3355], ["Nb", "2h", "1/3", "2/3", 0.1699], ["In", "1a", 0, 0, 0], ["Sn", "1d", "1/3", "2/3", 0.5], ["C", "2i", "2/3", "1/3", 0.2519]], "relaxed_in": "r²SCAN", "starting_structure": "a calculated one from the Open Quantum Materials Database"}, "values": {"sites": {"Nb1": {"Vzz_1e21_V_per_m2": 2.63, "asymmetry": 0.0, "isotope": "93Nb", "quadrupole_coupling_size_MHz": 20.3, "highest_NQR_line_MHz": 3.39}, "Nb2": {"Vzz_1e21_V_per_m2": 3.22, "asymmetry": 0.0, "isotope": "93Nb", "quadrupole_coupling_size_MHz": 24.9, "highest_NQR_line_MHz": 4.16}, "In": {"Vzz_1e21_V_per_m2": -21.2, "asymmetry": 0.0, "Vzz_axis": "along c", "isotope": "115In", "quadrupole_coupling_size_MHz": 395, "highest_NQR_line_MHz": 65.8}, "Sn": {"Vzz_1e21_V_per_m2": -25.4, "asymmetry": 0.0}, "C": {"Vzz_1e21_V_per_m2": 0.09, "asymmetry": 0.0}}}, "ground_state": {"method": "r²SCAN", "program": "dft", "energy_above_hull_meV_per_atom": 6, "magnetic_order": "none"}, "notes_on_the_results": {"notes": ["By Löwdin's projections, In's p orbital along the axis of Vzz holds 0.97 electrons, and the two across it 0.63 each on average. These counts move charge from anions to cations, so they compare only between sites with like neighbours, and to about 0.03 electron. In our tests such counts followed large changes of a gradient, but not always those of about 10%."]}, "run_times": {"this_property": ["r²SCAN single point with electric field gradients (8 atoms, 3,750 k-points): 18 s on 16 vCPUs (AMD EPYC).", "r²SCAN single point with electric field gradients (8 atoms, 2,000 k-points): 31 s on 4 vCPUs (AMD EPYC).", "r²SCAN single point (8 atoms, 900 k-points): 25 s on 4 vCPUs (AMD EPYC).", "Together these used 8.5 vCPU-minutes."]}}